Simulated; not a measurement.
{"title": "On LiF(100), SiFCl₃ hands one Cl to one Li atom, and leaves with one of the surface's halogen atoms", "sort": "barrier of a ligand exchange", "process": "A model of a step in thermal atomic layer etching. Materials and reagents are varied systematically, so this pair needn't be a known or workable etch.", "equation": "F* + SiFCl₃ → Cl* + SiF₂Cl₂", "notation": "A star marks what is bound to the surface. Each gas is the one written molecule, though some would condense or form dimers, as those of Al and Ga do strongly.", "surface": "LiF(100). The reacting atom is one of the top Li atoms, chosen for its low coordination. It starts with 5 F as neighbours, of which no F is terminal. Only paths that hand the ligand to that atom were searched.", "series": [{"series": "On fluorides and fluorinated surfaces, SiFCl₃ hands one Cl to a metal atom, and leaves with one of the surface's halogen atoms", "what_changes": "the surface", "here": "LiF(100)"}, {"series": "On LiF(100), a reagent hands one Cl to one Li atom, and leaves with one of the surface's halogen atoms", "what_changes": "the reagent", "here": "SiFCl₃"}, {"series": "On LiF(100), a compound of Si hands one Cl to one Li atom, and leaves with one of the surface's halogen atoms", "what_changes": "the ligands that stay", "here": "SiFCl₃"}], "method": {"slab": "The slab was cut from the crystal, at r²SCAN+rVV10's lattice, as a stoichiometric and nonpolar one whose ending the learned potential PET-MAD chose. Both its sides were relaxed in r²SCAN+rVV10 before its lowest atoms were held. For this record DFT relaxed all but the 60 held atoms of the slab's 150 (Li₇₅F₇₅), in a periodic cell of 11.58 by 11.58 Å at 118° (1.18 nm²) that is 25 Å high.", "dft": "Plane-wave PAW DFT, with a cutoff of 570 eV (around which the plane waves fade out), the Γ point alone, Gaussian smearing of 0.02 eV and a dipole correction. Each gas is one molecule in a box, at the same cutoff. Structures were converged on r²SCAN+rVV10's own forces, to 0.03 eV/Å unless a doubt says otherwise, by our optimiser, in which a learned potential only chooses the next point. Each energy is then a single point with a search for lower electronic states, magnetic ones included. The values in HSE06-D3(BJ), rev-vdW-DF2, RPBE and ωB97M-V are such single points on r²SCAN+rVV10's structures, and not those methods' own minima or saddles. RPBE has no dispersion term, so can put a state that dispersion binds, as it does a large adsorbed molecule, far too high.", "search": "Paths were searched with the potential PET-MAD (PET-MAD-S 1.6, learned from r²SCAN without spin), with D3(BJ) added. From 48 choices of reacting atoms it relaxed 203 poses with the bonds half made, tried to climb from 37 of them to saddles, and drove the bonds from 20 other starts, and found 23 paths, repeats included. The choices were of these sorts: Si goes to a bridging F of the same Li atom; Si goes to a bridging F that isn't bonded to that Li atom. 7 of the lowest paths were then tried in the DFT run that was kept. The record gives one that runs downhill from the gas if there is one, and otherwise the lowest, preferring those without side reactions. Each saddle has a negative curvature in DFT, and was followed down on both sides. A lower path, or another reaction altogether, may exist. Any barrier between the gas and the path's start wasn't searched for in DFT. Where a path's products lie above its saddle, it was ranked mostly by their energy in the potential. The chosen path began with the reagent's centre already on the anion, so DFT also sought the way there, by drawing that bond apart. The given path starts with the steps that it found. The potential also searched for deeper bound states, from about 30 starts in which the ligand had already passed. By the potential, none was deep enough for its rise to the products to exceed the path's largest.", "zero_point_terms": "They are harmonic, from the vibrations of 15 atoms at and around the reacting bonds, with all the others held.", "warnings": "The optimiser's points go through the program's interface for dynamics, which can warn of a trajectory's energy whenever the search jumps to an unrelated structure. A real change of electronic state at a given structure shows against its single point, and is then listed as a doubt."}, "known_errors": ["This sort missed our check against the temperatures at which chlorosilanes begin to exchange Cl for F on fluoride powders, which tests only an order. Over 14 cases, the path's highest point over the free reagent in r²SCAN+rVV10 put 16 of 22 like pairs (73%) in the measured order, where the mark was 75% and chance gives 50%. No other reagent or sort of surface was tested. Si(CH₃)₄, which doesn't react, lay above SiCl₄ on 5 of the 5 fluorides that have both values, where the mark was 5 of 6. No single step's measured barrier was found.", "A search with twice the effort and another seed led DFT to a highest saddle or a product over 0.1 eV lower in 8 of 28 repeated cases (by up to 1.19 eV), and to another sort of outcome in 3. On bare oxides alone, it found a lower one in 4 of 7. A finer k-mesh changed 14 cases' energies by 0.003 eV on average (0.4% of their mean size), and by at most 0.01.", "Molecules and crystals passed our check of the changes between like cases, against measured or tabulated enthalpies, which include the vibrations that these energies lack. r²SCAN+rVV10's mean errors, with their shares of the enthalpies' mean size, were 0.17 eV (5%) for 19 sublimations of halides, 0.10 eV (9%) for 13 gaseous dimers and adducts, 0.31 eV (33%) for 9 gas reactions that each exchange two to four F for Cl (half of it from InF₃ alone) and 0.33 eV (35%) for 4 reactions that form gaseous acetylacetonates. In the first two groups its values mostly lie above the enthalpies. On r²SCAN+rVV10's structures the four shares were 4, 8, 50 and 52% in HSE06-D3(BJ); 11, 10, 39 and 46% in rev-vdW-DF2; 43, 42, 41 and 53% in RPBE; 4, 5, 35 and 24% in ωB97M-V.", "Energies are electronic ones, extrapolated to no smearing, with no zero-point, thermal or entropy terms and no spin–orbit coupling. They hold for this slab and coverage, and the slab's size wasn't varied for this case."], "doubts": ["Some of these results are doubtful; see the notes after them."], "reacting_bonds": {"site_and_mechanism": "Si goes to a bridging F of the same Li atom", "bonds_to_form": ["Cl155–Li52", "Si151–F129"], "bonds_to_break": ["Si151–Cl155"], "bonds_free_to_break_or_stay": ["F129–Li52"]}, "outcome": "Two saddles were found on the path.", "values": [{"quantity": "barrier", "definition": "The energy of saddle 2 less that of the path's start. It's the path's largest rise from a minimum to a later saddle.", "eV": {"r²SCAN+rVV10": 0.85, "HSE06-D3(BJ)": 0.8, "rev-vdW-DF2": 0.85, "RPBE": 0.88, "ωB97M-V": 0.86}, "agreement": "The slab's 4 methods with dispersion span 0.06 eV, or 7% of r²SCAN+rVV10's value.", "zero_point_term_to_add_eV": {"r²SCAN+rVV10": 0.02}}, {"quantity": "saddle's energy from the gas", "definition": "The energy of saddle 2 less that of the reactants apart. It's negative where the saddle lies below the gas's level.", "eV": {"r²SCAN+rVV10": 0.42, "HSE06-D3(BJ)": 0.2, "rev-vdW-DF2": 0.55, "RPBE": 1.15, "ωB97M-V": 0.45}, "agreement": "The slab's 4 methods with dispersion agree on the sign, and span 0.35 eV, or 83% of r²SCAN+rVV10's value. RPBE, without dispersion, has the same sign as r²SCAN+rVV10.", "zero_point_term_to_add_eV": {"r²SCAN+rVV10": 0.03}}, {"quantity": "reverse barrier", "definition": "The energy of saddle 2 less that of the path's end. It's the largest such rise on the way back from the path's end.", "eV": {"r²SCAN+rVV10": 0.99, "HSE06-D3(BJ)": 0.99, "rev-vdW-DF2": 0.89, "RPBE": 0.94, "ωB97M-V": 1.02}, "agreement": "The slab's 4 methods with dispersion span 0.13 eV, or 13% of r²SCAN+rVV10's value.", "zero_point_term_to_add_eV": {"r²SCAN+rVV10": 0.01}}, {"quantity": "largest rise", "definition": "Each method's own largest rise from one state to a later one, between the reactants and the products, among the states that it calculated. In r²SCAN+rVV10 it's from the path's start to saddle 2.", "eV": {"r²SCAN+rVV10": 0.85, "HSE06-D3(BJ)": 0.8, "rev-vdW-DF2": 0.85, "RPBE": 1.15, "ωB97M-V": 0.86}, "agreement": "The slab's 4 methods with dispersion span 0.06 eV, or 7% of r²SCAN+rVV10's value.", "zero_point_term_to_add_eV": {"r²SCAN+rVV10": 0.02}}, {"quantity": "adsorption energy", "definition": "The energy of the path's start less that of the reactants apart. It's negative where the gas binds, before it reacts. Only places near the reacting sites were searched.", "eV": {"r²SCAN+rVV10": -0.43, "HSE06-D3(BJ)": -0.61, "rev-vdW-DF2": -0.3, "RPBE": 0.26, "ωB97M-V": -0.41}, "agreement": "The slab's 4 methods with dispersion agree on the sign, and span 0.31 eV, or 72% of r²SCAN+rVV10's value. RPBE, without dispersion, has the opposite sign to r²SCAN+rVV10.", "zero_point_term_to_add_eV": {"r²SCAN+rVV10": 0.01}}, {"quantity": "reaction energy", "definition": "The energy of the products apart less that of the reactants apart. It's negative where the step releases energy. The surface after was relaxed from this path's end, and may not be in its lowest form.", "eV": {"r²SCAN+rVV10": -0.26, "HSE06-D3(BJ)": -0.36, "rev-vdW-DF2": -0.13, "RPBE": -0.02, "ωB97M-V": -0.28}, "agreement": "The slab's 4 methods with dispersion agree on the sign, and span 0.23 eV, or 88% of r²SCAN+rVV10's value.", "zero_point_term_to_add_eV": {"r²SCAN+rVV10": 0.01}}, {"quantity": "reaction energy before anything leaves", "definition": "The energy of the path's end less that of the reactants apart.", "eV": {"r²SCAN+rVV10": -0.57, "HSE06-D3(BJ)": -0.79, "rev-vdW-DF2": -0.34, "RPBE": 0.2, "ωB97M-V": -0.57}, "agreement": "The slab's 4 methods with dispersion agree on the sign, and span 0.45 eV, or 79% of r²SCAN+rVV10's value. RPBE, without dispersion, has the opposite sign to r²SCAN+rVV10.", "zero_point_term_to_add_eV": {"r²SCAN+rVV10": 0.02}}, {"quantity": "desorption energy of what leaves", "definition": "The energy of the products apart less that of the path's end. It includes the surface's relaxation afterwards, and no barrier to it was searched for.", "eV": {"r²SCAN+rVV10": 0.31, "HSE06-D3(BJ)": 0.43, "rev-vdW-DF2": 0.21, "RPBE": -0.22, "ωB97M-V": 0.29}, "agreement": "The slab's 4 methods with dispersion agree on the sign, and span 0.22 eV, or 71% of r²SCAN+rVV10's value. RPBE, without dispersion, has the opposite sign to r²SCAN+rVV10.", "zero_point_term_to_add_eV": {"r²SCAN+rVV10": -0.01}}], "rate_constants": {"about": "log₁₀ of rates in s⁻¹ over one saddle at one site, by harmonic transition-state theory. Each takes its method's energies, and r²SCAN+rVV10's quantum vibrations of the atoms that the zero-point terms cover, with those under 50 cm⁻¹ raised to that. The spread is that of the methods with dispersion. It isn't the whole error, since tunnelling, other paths, anharmonic motion and the other atoms' entropy are left out. None is given where a barrier is too low for the theory, or from a molecule that the method binds by under 3kT. They haven't been checked against measurements, and aren't rates of growth or etching.", "tables": [{"of": "From the gas over saddle 2. It's for a free site and an ideal gas at 1 Torr, and holds while adsorbed molecules mostly desorb again. None is given where they would mostly fill the site.", "rates": [{"celsius": 150, "log10_per_second": {"r²SCAN+rVV10": -5.4, "HSE06-D3(BJ)": -2.7, "rev-vdW-DF2": -7.0, "RPBE": -14.1, "ωB97M-V": -5.8}, "spread_in_decades": 4.3}, {"celsius": 250, "log10_per_second": {"r²SCAN+rVV10": -4.2, "HSE06-D3(BJ)": -2.1, "rev-vdW-DF2": -5.5, "RPBE": -11.3, "ωB97M-V": -4.6}, "spread_in_decades": 3.4}, {"celsius": 350, "log10_per_second": {"r²SCAN+rVV10": -3.4, "HSE06-D3(BJ)": -1.6, "rev-vdW-DF2": -4.5, "RPBE": -9.3, "ωB97M-V": -3.7}, "spread_in_decades": 2.9}]}, {"of": "From the path's start over saddle 2. The molecule can desorb instead, so this doesn't rank gases by how readily they react.", "rates": [{"celsius": 150, "log10_per_second": {"r²SCAN+rVV10": 1.5, "HSE06-D3(BJ)": 2.1, "rev-vdW-DF2": 1.6, "RPBE": null, "ωB97M-V": 1.5}, "spread_in_decades": 0.6}, {"celsius": 250, "log10_per_second": {"r²SCAN+rVV10": 3.5, "HSE06-D3(BJ)": 3.9, "rev-vdW-DF2": 3.5, "RPBE": null, "ωB97M-V": 3.4}, "spread_in_decades": 0.5}, {"celsius": 350, "log10_per_second": {"r²SCAN+rVV10": 4.8, "HSE06-D3(BJ)": 5.2, "rev-vdW-DF2": 4.8, "RPBE": null, "ωB97M-V": 4.8}, "spread_in_decades": 0.4}]}, {"of": "Backwards from the path's end over saddle 2. The molecule can desorb instead, so this doesn't rank gases by how readily they react.", "rates": [{"celsius": 150, "log10_per_second": {"r²SCAN+rVV10": -0.3, "HSE06-D3(BJ)": -0.2, "rev-vdW-DF2": 0.9, "RPBE": null, "ωB97M-V": -0.6}, "spread_in_decades": 1.5}, {"celsius": 250, "log10_per_second": {"r²SCAN+rVV10": 2.0, "HSE06-D3(BJ)": 2.0, "rev-vdW-DF2": 2.9, "RPBE": null, "ωB97M-V": 1.7}, "spread_in_decades": 1.2}, {"celsius": 350, "log10_per_second": {"r²SCAN+rVV10": 3.5, "HSE06-D3(BJ)": 3.5, "rev-vdW-DF2": 4.3, "RPBE": null, "ωB97M-V": 3.3}, "spread_in_decades": 1.0}]}]}, "notes": ["The first search's path had its top at +0.42 eV from the reactants apart in r²SCAN+rVV10, and a saddle at which none of the step's bonds was clearly changing. So the search was repeated from another seed. That gave a path whose saddles and end reach +0.42 eV, and whose reaction energy is -0.26 eV. It may have had no saddle, or a higher start. It was less sound or not clearly better, so this record gives the first. The first's reaction energy is -0.26 eV."], "states": {"about": "All of these are r²SCAN+rVV10's, unless a key names another method. An atom's number is its place in the cell, and a bonded neighbour is any atom within about 1.3 times the sum of the covalent radii, which at a saddle can be a mere contact. Energies count from the surface before the step, with any arriving gas far away. An imaginary wavenumber is from DFT's curvature along a direction that the optimiser's model gave, so its size is a lower limit. A slab's gap and edges are those of the whole thin slab at its k-points, surface states and underside included, so they aren't the material's own. Where a molecule has no bound empty level, its LUMO is a state of its box. The dipole is the whole cell's, and is positive where its positive end is on top.", "in_order": [{"state": "the surface before the step", "is": "a minimum", "lengths_Å": {"F129–Li52": 1.99}, "bonded_neighbours_Å": {"Li52": "F110 1.95, F129 1.99, F124 1.99, F122 1.99, F123 1.99", "F129": "Li52 1.99, Li62 1.99, Li61 1.99, Li58 1.99, Li60 2.00"}, "bader_charges_e": {"Li52": 0.92, "F129": -0.91}, "gap_eV": {"r²SCAN+rVV10": 7.77, "HSE06-D3(BJ)": 8.75}, "band_edges_from_the_vacuum_eV": {"r²SCAN+rVV10": {"highest_filled": -8.18, "lowest_empty": -0.41}, "HSE06-D3(BJ)": {"highest_filled": -9.27, "lowest_empty": -0.53}}, "dipole_e_Å": -0.02}, {"state": "the arriving gas", "is": "a molecule of SiCl₃F", "lengths_Å": {"Si151–Cl155": 2.01}, "bonded_neighbours_Å": {"Si151": "F152 1.57, Cl153 2.01, Cl155 2.01, Cl154 2.01", "Cl155": "Si151 2.01"}, "bader_charges_e": {"Si151": 3.14, "Cl155": -0.76}, "homo_lumo_gap_eV": {"r²SCAN+rVV10": 7.46, "HSE06-D3(BJ)": 8.19}}, {"state": "the path's start", "is": "a minimum", "energy_eV": -0.43, "lengths_Å": {"Cl155–Li52": 2.94, "Si151–F129": 3.23, "Si151–Cl155": 2.01, "F129–Li52": 2.0}, "bonded_neighbours_Å": {"Li52": "F110 1.95, F124 1.98, F123 1.99, F122 2.00, F129 2.00", "F129": "Li58 2.00, Li61 2.00, Li52 2.00, Li60 2.02, Li62 2.02", "Si151": "F152 1.58, Cl155 2.01, Cl154 2.01, Cl153 2.02", "Cl155": "Si151 2.01"}, "bader_charges_e": {"Li52": 0.91, "F129": -0.91, "Si151": 3.14, "Cl155": -0.76, "sum over the atoms from the gas": -0.01}, "gap_eV": {"r²SCAN+rVV10": 6.85, "HSE06-D3(BJ)": 8.03}, "dipole_e_Å": 0.09, "other_bonds_since_the_reactants": "Li62–F152 formed"}, {"state": "saddle 1", "is": "a saddle", "energy_eV": -0.11, "lengths_Å": {"Cl155–Li52": 2.67, "Si151–F129": 2.14, "Si151–Cl155": 2.05, "F129–Li52": 2.14}, "angles_deg": {"Si151–Cl155–Li52": 91, "F129–Li52–Cl155": 70, "Cl155–Si151–F129": 83, "Li52–F129–Si151": 105}, "imaginary_wavenumber_per_cm": 148, "bonded_neighbours_Å": {"Li52": "F124 1.92, F123 1.99, F122 2.00, F110 2.01, F129 2.14, Cl155 2.67", "F129": "Li62 2.13, Li61 2.14, Li52 2.14, Li58 2.19, Si151 2.14", "Si151": "F152 1.60, F129 2.14, Cl154 2.05, Cl155 2.05, Cl153 2.08", "Cl155": "Si151 2.05, Li52 2.67"}, "bader_charges_e": {"Li52": 0.91, "F129": -0.89, "Si151": 3.14, "Cl155": -0.77}, "gap_eV": {"r²SCAN+rVV10": 6.27, "HSE06-D3(BJ)": 7.09}, "dipole_e_Å": -0.6, "other_bonds_since_the_reactants": "Li61–Cl154 and Li62–F152 formed, and Li60–F129 parted"}, {"state": "intermediate 1", "is": "a minimum", "energy_eV": -0.13, "lengths_Å": {"Cl155–Li52": 2.64, "Si151–F129": 1.88, "Si151–Cl155": 2.08, "F129–Li52": 2.22}, "other_bonds_since_the_reactants": "Li61–Cl154 and Li62–F152 formed, and Li60–F129 parted"}, {"state": "saddle 2", "is": "a saddle", "energy_eV": 0.42, "lengths_Å": {"Cl155–Li52": 2.43, "Si151–F129": 1.64, "Si151–Cl155": 2.27, "F129–Li52": 3.57}, "angles_deg": {"Si151–Cl155–Li52": 113, "F129–Li52–Cl155": 49, "Cl155–Si151–F129": 85, "Li52–F129–Si151": 90}, "imaginary_wavenumber_per_cm": 37, "bonded_neighbours_Å": {"Li52": "F124 1.84, F123 1.99, F122 2.00, F110 2.14, Cl155 2.43", "F129": "Si151 1.64, Li61 1.94", "Si151": "F152 1.61, F129 1.64, Cl153 2.04, Cl154 2.17, Cl155 2.27", "Cl155": "Si151 2.27, Li52 2.43"}, "bader_charges_e": {"Li52": 0.91, "F129": -0.9, "Si151": 3.18, "Cl155": -0.79}, "gap_eV": {"r²SCAN+rVV10": 5.69, "HSE06-D3(BJ)": 6.24}, "dipole_e_Å": -0.91, "other_bonds_since_the_reactants": "Li62–F152 formed, and Li58–F129, Li60–F129 and Li62–F129 parted"}, {"state": "the path's end", "is": "a minimum", "energy_eV": -0.57, "lengths_Å": {"Cl155–Li52": 2.36, "Si151–F129": 1.57, "Si151–Cl155": 3.78, "F129–Li52": 5.56}, "bonded_neighbours_Å": {"Li52": "F124 1.87, F110 1.99, F122 2.04, F123 2.05, Cl155 2.36", "F129": "Si151 1.57", "Si151": "F152 1.57, F129 1.57, Cl153 2.00, Cl154 2.01", "Cl155": "Li52 2.36, Li58 2.36, Li61 2.38, Li62 2.39"}, "bader_charges_e": {"Li52": 0.91, "F129": -0.87, "Si151": 3.24, "Cl155": -0.88}, "gap_eV": {"r²SCAN+rVV10": 6.44, "HSE06-D3(BJ)": 7.06}, "dipole_e_Å": -0.18, "other_bonds_since_the_reactants": "Li58–Cl155, Li61–Cl155 and Li62–Cl155 formed, and Li58–F129, Li60–F129, Li61–F129 and Li62–F129 parted"}, {"state": "the surface after the step", "is": "a minimum", "lengths_Å": {"Cl155–Li52": 2.37}, "bonded_neighbours_Å": {"Li52": "F124 1.87, F110 2.00, F122 2.04, F123 2.05, Cl155 2.37", "Cl155": "Li61 2.37, Li52 2.37, Li62 2.37, Li58 2.37"}, "bader_charges_e": {"Li52": 0.91, "Cl155": -0.88}, "gap_eV": {"r²SCAN+rVV10": 6.59, "HSE06-D3(BJ)": 7.14}, "band_edges_from_the_vacuum_eV": {"r²SCAN+rVV10": {"highest_filled": -7.44, "lowest_empty": -0.86}, "HSE06-D3(BJ)": {"highest_filled": -8.1, "lowest_empty": -0.97}}, "dipole_e_Å": -0.31, "other_bonds_since_the_reactants": "Li58–Cl155, Li61–Cl155 and Li62–Cl155 formed"}, {"state": "the leaving gas", "is": "a molecule of SiCl₂F₂", "lengths_Å": {"Si151–F129": 1.57}, "bonded_neighbours_Å": {"F129": "Si151 1.57", "Si151": "F129 1.57, F152 1.57, Cl153 2.01, Cl154 2.01"}, "bader_charges_e": {"F129": -0.85, "Si151": 3.23}, "homo_lumo_gap_eV": {"r²SCAN+rVV10": 8.04, "HSE06-D3(BJ)": 8.62}}]}, "structures": {"about": "Positions in Å of the reacting groups and the atoms that hold them, with the vacuum along +z. The minima and saddles are r²SCAN+rVV10's. The slab is periodic in its plane, so two bonded atoms may be printed a cell apart.", "the path's start": "Li52 5.80 5.79 13.93; Li58 5.12 8.53 13.93; Li60 4.09 6.81 12.00; Li61 2.38 7.84 13.93; Li62 3.05 5.09 13.97; F110 5.79 5.79 11.98; F122 6.82 7.50 13.98; F123 4.78 4.08 13.98; F124 7.50 4.77 13.99; F129 4.09 6.82 14.01; Si151 3.69 6.15 17.15; F152 3.06 5.10 16.16; Cl153 3.30 5.51 19.02; Cl154 2.81 7.94 16.84; Cl155 5.68 6.23 16.84", "saddle 1": "Li52 5.87 5.76 14.02; Li58 5.15 8.59 13.99; Li60 4.08 6.81 11.87; Li61 2.32 7.88 14.02; Li62 3.01 5.01 14.01; F110 5.76 5.81 12.02; F122 6.82 7.51 13.94; F123 4.79 4.08 13.97; F124 7.51 4.77 13.98; F129 4.07 6.78 14.56; Si151 3.81 6.34 16.64; F152 3.06 5.10 15.99; Cl153 3.48 5.81 18.62; Cl154 2.81 8.13 16.64; Cl155 5.85 6.30 16.63", "saddle 2": "Li52 5.97 5.68 14.15; Li58 5.20 8.70 14.01; Li60 4.09 6.80 11.81; Li61 2.20 7.96 14.03; Li62 2.95 4.86 14.08; F110 5.76 5.82 12.03; F122 6.76 7.51 13.97; F123 4.75 4.12 13.95; F124 7.55 4.75 13.98; F129 3.30 7.56 15.58; Si151 3.14 6.43 16.76; F152 2.89 4.98 16.12; Cl153 3.45 6.74 18.76; Cl154 1.02 6.85 16.88; Cl155 5.37 6.10 16.46", "the path's end": "Li52 5.92 5.72 14.02; Li58 5.19 8.65 14.02; Li60 4.08 6.81 11.90; Li61 2.26 7.92 14.06; Li62 2.99 4.97 14.06; F110 5.77 5.81 12.03; F122 6.89 7.52 13.96; F123 4.78 4.02 13.97; F124 7.52 4.76 13.99; F129 1.24 7.44 16.48; Si151 1.12 6.08 17.25; F152 1.86 4.92 16.49; Cl153 1.94 6.28 19.07; Cl154 -0.83 5.59 17.34; Cl155 4.12 6.82 15.07"}, "notes_on_the_results": {"doubts": ["At saddle 2 none of the step's own bonds is clearly forming or breaking: each is either well beyond a bond's length or little changed by the unstable mode, in which F129 moves most. So it's either a very loose saddle or that of another motion on the way, such as a group's turning. Values that rest on it are this path's, and a better path may lie lower.", "DFT also converged a saddle 0.52 eV lower, on a proposed path that the kept run didn't follow. That may belong to only a part of the step or lead to a poorer product, or the barrier may be that much lower."]}, "run_times": ["search for a molecule's low forms with the learned potential OrbMol-v2, 2 runs (5 atoms): 13 to 18 s each on 8 vCPUs (AMD EPYC).", "search for the step's paths with the learned potential PET-MAD and D3(BJ), 2 runs (155 atoms): 9,946 to 12,610 s each on 16 vCPUs (AMD EPYC).", "r²SCAN+rVV10 relaxation, with the learned potential PET-MAD choosing the steps, 11 runs (150 to 155 atoms): 24 to 186 s each on 16 vCPUs (AMD EPYC, AMD EPYC 9755, Intel Xeon, Intel Xeon 6975P-C).", "r²SCAN+rVV10 single point, with a search for lower electronic states, 21 runs (150 to 155 atoms): 33 to 103 s each on 16 vCPUs (AMD EPYC, AMD EPYC 9755, Intel Xeon, Intel Xeon 6975P-C, Intel Xeon Platinum 8488C).", "r²SCAN+rVV10 relaxation of a molecule in the DFT code, with the learned potential PET-MAD choosing the steps, 4 runs (5 atoms): 29 to 96 s each on 8 vCPUs (AMD EPYC 9755, Intel Xeon).", "r²SCAN+rVV10 single point of a molecule in the DFT code, with a search for lower electronic states, 6 runs (5 atoms): 29 to 48 s each on 8 vCPUs (AMD EPYC, AMD EPYC 9755, Intel Xeon).", "r²SCAN+rVV10 search for saddles and their ends in the DFT code, with the learned potential PET-MAD choosing the steps, 4 runs (155 atoms): 356 to 11,416 s each on 16 vCPUs (AMD EPYC, AMD EPYC 9755, Intel Xeon 6975P-C).", "rev-vdW-DF2 single point of a molecule in the DFT code, with a search for lower electronic states, 4 runs (5 atoms): 18 to 35 s each on 8 vCPUs (AMD EPYC, Intel Xeon).", "RPBE single point of a molecule in the DFT code, with a search for lower electronic states, 4 runs (5 atoms): 12 to 45 s each on 8 vCPUs (AMD EPYC, Intel Xeon).", "HSE06-D3(BJ) single point of a molecule in the DFT code, with a search for lower electronic states, 4 runs (5 atoms): 27 to 98 s each on 8 vCPUs (AMD EPYC, Intel Xeon).", "ωB97M-V single point of a molecule in the DFT code, with a search for lower electronic states, 4 runs (5 atoms): 73 to 277 s each on 8 vCPUs (AMD EPYC, Intel Xeon).", "rev-vdW-DF2 single point, with a search for lower electronic states, 3 runs (150 atoms): 28 to 60 s each on 16 vCPUs (AMD EPYC).", "RPBE single point, with a search for lower electronic states, 3 runs (150 atoms): 17 to 54 s each on 16 vCPUs (AMD EPYC, Intel Xeon).", "HSE06-D3(BJ) single point, with a search for lower electronic states (150 atoms): 15 s on one H100.", "ωB97M-V single point, with a search for lower electronic states (150 atoms): 19 s on one H100.", "rev-vdW-DF2 single points on 5 structures in the DFT code, with a search for lower electronic states, 2 runs (155 atoms): 192 to 354 s each on 16 vCPUs (AMD EPYC, Intel Xeon 6975P-C).", "RPBE single points on 5 structures in the DFT code, with a search for lower electronic states, 2 runs (155 atoms): 157 to 249 s each on 16 vCPUs (Intel Xeon 6975P-C, Intel Xeon Platinum 8488C).", "HSE06-D3(BJ) single points on 5 structures in the DFT code, with a search for lower electronic states, 2 runs (155 atoms): 62 to 71 s each on one H100.", "ωB97M-V single points on 5 structures in the DFT code, with a search for lower electronic states, 2 runs (155 atoms): 105 to 141 s each on one H100.", "r²SCAN+rVV10 force constants by finite differences in the DFT code, 11 runs (150 to 155 atoms): 668 to 1,368 s each on 16 vCPUs (AMD EPYC, AMD EPYC 9755, Intel Xeon, Intel Xeon 6975P-C, Intel Xeon Platinum 8488C).", "r²SCAN+rVV10 force constants by finite differences in the DFT code, 2 runs (5 atoms): 89 to 93 s each on 8 vCPUs (AMD EPYC).", "search for bound states with the learned potential PET-MAD and D3(BJ) (155 atoms): 295 s on 16 vCPUs (Intel Xeon).", "HSE06-D3(BJ) single point, with a search for lower electronic states (150 atoms): 21 s on one H200.", "ωB97M-V single point, with a search for lower electronic states (150 atoms): 25 s on one H200.", "search for low forms with the learned potential PET-MAD and D3(BJ) (150 atoms): 1,852 s on 16 vCPUs (AMD EPYC).", "HSE06-D3(BJ) single point, with a search for lower electronic states (150 atoms): 218 s on 16 vCPUs (AMD EPYC).", "ωB97M-V single point, with a search for lower electronic states (150 atoms): 741 s on 16 vCPUs (AMD EPYC).", "r²SCAN+rVV10 relaxation of a molecule in the DFT code, with the learned potential OrbMol-v2 choosing the steps, 2 runs (5 atoms): 16 to 32 s each on 16 vCPUs (AMD EPYC)."]}